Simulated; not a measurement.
{"formula": "ScIr3B", "space_group": "Pm-3m", "property": "optical response and colour of a metal", "method": {"name": "r²SCAN", "program": "dft", "known_error": "In our tests on 21 metals, its reflectance near 633 nm missed the measured one by 4 percentage points in the median, but by 19 to 28 in copper, TiN and AuAl₂, and in an earlier test by 38 in VN."}, "notes": ["The spectrum is that of independent particles, without local fields or spin–orbit coupling. The free electrons' damping isn't calculated, but taken as 0.1 eV. The transitions between bands are smeared by 0.1 eV, and their lifetimes, which would smooth peaks and dips, are left out.", "A reflectance is a flat surface's at normal incidence, and the colour is that of its mirror reflection in daylight. They and ε are means over polarisations. The film is free-standing and has that mean ε, and the sunlight is AM1.5G. The sphere is far smaller than the wavelength, and a value for a range is a mean over photon energy. The dip is the lowest clear local minimum from 390 to 750 nm, and its place is only rough.", "The lowest plasmon is taken as the first energy at which ε₁ rises through zero with an ε₂ under 2, or under 5 if that zero is sharp. The strongest peak of energy loss can lie far higher. Over 8 eV ε₁ often grazes zero, so the plasmon can be many eV wide, and another zero could have counted. Its energy hasn't been tested against measurement."], "values": {"unscreened_plasma_energy_of_free_electrons_eV": 4.05, "lowest_plasmon_eV": 14.37, "interband_onset_eV": null, "reflectance_percent": {"450 nm": 54, "550 nm": 47, "633 nm": 41, "650 nm": 40}, "permittivity_at_633_nm": {"ε1": 14, "ε2": 12}, "dip_in_reflectance": {"wavelength_nm": 660, "reflectance_percent": 40}, "interband_ε2": {"0.5 eV": 18, "0.75 eV": 14, "1 eV": 13, "1.25 eV": 14, "1.5 eV": 27, "2 eV": 12, "3 eV": 24, "5 eV": 12}, "colour_CIELAB": {"L*": 74, "a*": -2, "b*": -8, "C*": 9}, "sunlight_absorbed_by_an_opaque_piece_percent": 51, "daylight_through_a_10_nm_film_percent": 24, "absorption_of_a_small_sphere_in_water_um2_per_um3": {"400 to 700 nm": 7.5, "700 to 1350 nm": 4.6}, "mean_interband_ε2_from_800_to_2500_nm": 16}, "structure": {"cell": {"a": 4.117}, "sites": [["Sc", "1a", 0, 0, 0], ["Ir", "3c", 0, 0.5, 0.5], ["B", "1b", 0.5, 0.5, 0.5]], "relaxed_in": "r²SCAN", "starting_structure": "a calculated one from the Materials Project"}, "ground_state": {"method": "r²SCAN", "program": "dft", "energy_above_hull_meV_per_atom": 92, "magnetic_order": "none"}, "notes_on_the_results": {"notes": ["The mean ε₁ first rises through zero at 0.79 eV, but with an ε₂ of 17 that is too damped to count as a plasmon. The lowest zero that is sharp, or has little loss, is the plasmon at 14.37 eV.", "Up to 8 eV, the mean ε₂ of the transitions between bands has local peaks of 18 at 0.5 eV, 27 at 1.5 eV, 28 at 2.7 eV and 25 at 3.6 eV. It is already over 1 at 0.3 eV, the lowest energy that is looked at, so no onset is given. A clear window, in which it stays under 1 just above the plasmon, is looked for only where the plasmon lies under 5 eV.", "Between 0.5 and 5 eV, a small sphere of it in water absorbs with its most prominent peak at 1.72 eV, where its cross-section for each volume is 8.6 μm² per μm³ and ε is 6.2 + 15i. By 5 eV that cross-section has risen further, to 43. The sphere's plasmon needs ε₁ near −3.5 and a small ε₂."]}, "run_times": {"this_property": ["r²SCAN single point with independent-particle optics (5 atoms, 864 k-points, 43 empty bands): 56 s on 4 vCPUs (AMD EPYC)."]}}